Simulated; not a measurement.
{"formula": "Ca2BeSi2O7", "space_group": "P-42_1m", "property": "Bader charges", "method": {"name": "r²SCAN, with Bader's analysis of the density", "program": "our DFT code", "known_error": "In our tests on over 100 crystals, our DFT code's and VASP's mean charges of an element differed by 0.01 e in the median, and by about 0.3 e at most, in perchlorates, where our DFT code's match a calculation with all the electrons."}, "notes": ["Sites are numbered by element in the order of the structure's list, and are given only where an element's atoms differ by 0.05 e or more.", "A Bader charge is not an oxidation state: in a salt it's usually smaller, and in an alloy it also counts how the atoms share the space.", "Our own script averages the atoms' charges, and gives any maximum of the density on a bond between two like atoms of a non-metal or metalloid to those atoms.", "The remaining notes are on the crystal's structure and ground state.", "The gap in r²SCAN is typically 20 to 30% too narrow, by our tests."], "structure": {"cell": {"a": 7.411, "c": 4.984}, "sites": [["Ca", "4e", 0.164, 0.664, 0.4872], ["Be", "2a", 0, 0, 0], ["Si", "4e", 0.3526, 0.8526, 0.0397], ["O", "2c", 0, 0.5, 0.8338], ["O", "4e", 0.3598, 0.8598, 0.7185], ["O", "8f", 0.0863, 0.1647, 0.8185]], "relaxed_in": "r²SCAN", "starting_structure": "a measured one from the Crystallography Open Database"}, "values": {"mean_charges_e": {"Ca": 1.64, "Be": 1.77, "Si": 3.3, "O": -1.67}, "charges_of_unlike_sites_e": {"O1": -1.7, "O2": -1.63, "O3": -1.67}, "mean_basin_volumes_Å3": {"Ca": 11.9, "Be": 1.4, "Si": 2.8, "O": 15.2}}, "ground_state": {"method": "r²SCAN", "program": "our DFT code", "energy_above_hull_meV_per_atom": 0, "magnetic_order": "none"}, "run_times": {"this_property": ["Our DFT code, r²SCAN single point with Bader charges (24 atoms, 144 k-points): 32 s on 4 vCPUs (AMD EPYC)."]}}